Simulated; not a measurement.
{"formula": "C4H4N6S2", "space_group": "C2/c", "property": "Bader charges", "method": {"name": "r²SCAN+rVV10, with Bader's analysis of the density", "program": "our DFT code", "known_error": "In our tests on over 100 crystals, our DFT code's and VASP's mean charges of an element differed by 0.01 e in the median, and by about 0.3 e at most, in perchlorates, where our DFT code's match a calculation with all the electrons."}, "notes": ["Sites are numbered by element in the order of the structure's list, and are given only where an element's atoms differ by 0.05 e or more.", "A Bader charge is not an oxidation state: in a salt it's usually smaller, and in an alloy it also counts how the atoms share the space.", "Our own script averages the atoms' charges, and gives any maximum of the density on a bond between two like atoms of a non-metal or metalloid to those atoms.", "The remaining notes are on the crystal's structure and ground state.", "In a crystal of molecules, the gap in r²SCAN+rVV10 was typically 35 to 45% narrower than by G₀W₀ in our tests."], "values": {"mean_charges_e": {"C": 0.99, "H": 0.35, "N": -0.95, "S": 0.15}, "charges_of_unlike_sites_e": {"C1": 0.89, "C2": 1.1, "H1": 0.55, "H2": 0.16, "N1": -0.69, "N2": -1.26, "N3": -0.89}, "mean_basin_volumes_Å3": {"C": 7.4, "H": 4.1, "N": 14.2, "S": 24.4}}, "structure": {"cell": {"a": 13.663, "b": 6.268, "c": 9.901, "beta": 122.06}, "sites": [["C", "8f", 0.1123, 0.2254, 0.46], ["C", "8f", 0.1428, 0.0802, 0.0636], ["H", "8f", 0.1345, 0.0369, 0.7626], ["H", "8f", 0.1566, 0.2488, 0.089], ["N", "8f", 0.1131, 0.2579, 0.5929], ["N", "8f", 0.1311, 0.0183, 0.4373], ["N", "8f", 0.1324, 0.061, 0.6566], ["S", "8f", 0.0894, 0.4285, 0.3248]], "relaxed_in": "r²SCAN+rVV10", "starting_structure": "a measured one from the Crystallography Open Database"}, "ground_state": {"method": "r²SCAN+rVV10", "program": "our DFT code", "energy_above_hull_meV_per_atom": 221, "magnetic_order": "none"}, "run_times": {"this_property": ["Our DFT code, r²SCAN+rVV10 single point with Bader charges (32 atoms, 120 k-points): 20 s on 16 vCPUs (AMD EPYC)."]}}